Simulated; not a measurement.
{"formula": "Ir2VAl", "space_group": "P4/mmm", "property": "magnetocrystalline anisotropy and orbital moments", "method": {"name": "r²SCAN with spin–orbit coupling, in the projected form, by second variation, summed by tetrahedra", "program": "dft", "known_error": "On 20 ferromagnetic metals in our tests, given their measured structures and orders, it had the measured easy direction for 16 and the anisotropy constant within a factor of two for 10, but another order can reverse its sign. r²SCAN has no unique form for spins that can tilt. On 60 random magnets with small cells, in the DFT code but with smearing, older PAW data and coarser k-meshes, the spin–orbit part in its multicollinear form, which we trust less, differed from the projected form's by a median of 21%, and had the other sign for 6. In the projected form, second variation came within 10% of self-consistent runs for 56 of the 58 of those that had both."}, "notes": ["In the calculated order, spins are opposed in half of the V–V pairs at 2.84 Å and in half at 4.01 Å. The real crystal's pattern can be another.", "With so heavy an element, second variation can be a third off a self-consistent result.", "The anisotropy is for 0 K, and includes the dipolar energy. We haven't tested the orbital moments against measurements.", "The remaining notes are on the crystal's structure and ground state.", "r²SCAN can give a metal moments that are too large, or that the real one lacks, and can choose the wrong order."], "caution": "The crystal's structure or ground state is in some doubt; see the notes after the results.", "structure": {"cell": {"a": 2.837, "c": 6.77}, "sites": [["Ir", "2g", 0, 0, 0.2577], ["V", "1c", 0.5, 0.5, 0], ["Al", "1d", 0.5, 0.5, 0.5]], "relaxed_in": "r²SCAN", "starting_structure": "a calculated one from the Alexandria database"}, "values": {"anisotropy_constant_MJ_per_m3": 1.67, "anisotropy_energy_meV_per_magnetic_atom": 0.57, "easy_axis": "[1 −1 0]", "hard_axis": "[110]", "direction_is_clear_of_the_k_point_error": true, "orbital_moments_μB": {"spins along [1 −1 0]": {"Ir": 0.009, "V": 0.017}, "spins along c": {"Ir": -0.001, "V": 0.031}}}, "ground_state": {"method": "r²SCAN", "program": "dft", "energy_above_hull_meV_per_atom": 10, "magnetic_order": "antiferromagnetic"}, "notes_on_the_results": {"notes": ["Spin–orbit coupling is added to the collinear state by second variation. In r²SCAN the spin moments within atomic spheres are V ±0.77 μB.", "The easiest direction is [1 −1 0]. Spins along c cost 0.57 meV per magnetic atom more, and along [110], the hardest, 0.73. The barrier between the first two is K = 1.67 MJ/m³, to within about 0.06 from the k-points and how they are summed. The order has less symmetry than the crystal, and this is for the domain whose spins are reversed by the shortest step along [1 −1 0] and kept by that along [110].", "In meV per magnetic atom, the energy along c less that along [1 −1 0] is made of +0.55 from spin–orbit coupling in second variation with smearing, +0.02 from removing the smearing and +0.00 from the dipolar fields between the atoms (without a sample's shape). Half the change in each element's spin–orbit energy is Ir +0.53, V +0.00, Al +0.00. That splits what two elements cause together equally between them, and would add up to the first part if second order were exact.", "Orbital moments are means over a site's atoms, projected on orthogonalised (Löwdin) atomic orbitals, in second variation, and positive where parallel to the atom's spin.", "The dipolar part is summed over the spin density of the run without spin–orbit coupling. It leaves out each atom's field on itself, taking an atom to be all the points that lie nearest to it.", "In its projected form, r²SCAN sees the spin density only along the direction that is being tested, so a tilt of the spins away from that direction has no exchange field.", "The finest k-mesh has 2,000 points. The directions' energies are summed on it by tetrahedra, which have no smearing but converge more slowly with the k-mesh. The density, the spin and orbital moments and the elements' shares have a Gaussian smearing of 0.1 eV. The PAW data and the cutoff, of 627 eV, are the defaults of the DFT code.", "The remaining notes are on the crystal's structure and ground state.", "In its magnetic order, a distortion shifts atoms by up to 0.03 Å, which is averaged out in the structure that is given."]}, "run_times": {"this_property": ["r²SCAN single point (16 atoms, 250 k-points, spin-polarised): 40 s on 8 vCPUs (Intel Xeon).", "NumPy and SciPy, dipolar sum over the spin density: 6 s on 8 vCPUs (Intel Xeon).", "r²SCAN single point with force-theorem magnetic anisotropy, continued from the converged state (16 atoms, 250 k-points, 2,000-point k-mesh for the non-self-consistent bands, spin-polarised): 11 min on 8 vCPUs (Intel Xeon).", "Together these used 95 vCPU-minutes."]}}